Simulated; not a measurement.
{"material": "amorphous Be₂Y₂O₅ on monolayer WSe₂", "family": "amorphous insulators on monolayer channels", "design": {"channel": "WSe2", "host": "Be", "guest": "Y", "share": 0.5, "nitrogen": 0}, "what": "one periodic stack of amorphous Be₂Y₂O₅ and monolayer WSe₂, with two interfaces", "formula": "Be30W12Y30H8O79Se24", "method": "A stack is periodic, with one perfect trigonal prismatic sheet of 12 formula units between the two faces of a film of the insulator. The film was melted and quenched alone by the learned potential PET-MAD, with every mass set to 25 u, and four hydrogens on each face, which extra anions balance (two H₂O in an oxide). Restraints kept it within 21 Å, the anions apart, and each hydrogen on an anion near its face. That potential, with D3's dispersion, laid the sheet on the film and set the stack's height. Then r²SCAN+rVV10 relaxed its atoms for up to about eight steps at Γ, and r²SCAN at one other k-point lined up the sheet and the film's middle by the potentials at their atoms. The insulator's edges are medians over 6 cells of the glass alone, which PET-MAD quenched and r²SCAN relaxed. They are from PBE0 with 1/ε∞ of exact exchange, in one snapshot of PET-MAD's zero-point and 300 K vibrations. The sheet is cut from the 2H crystal, as r²SCAN+rVV10 relaxes that. Its edges are the free sheet's in HSE06, each moved as spin–orbit coupling moves r²SCAN's. The code is our DFT code, but for the crystal, the spin–orbit shifts and the glass's ε∞, which are VASP's.", "check_against_measurements": {"summary": "This method failed its check, against 20 barriers for holes by photoemission on MoS₂ and WS₂ of one or more layers. A change of insulator was 1.31 eV off (root mean square), where 0.5 was allowed and predicting no change gives 1.28. The values were 1.0 eV off, and the worst, one each of TiO₂ and ZnO, 2.5 eV. Three changes of channel on silica were 0.95 eV off, against 0.57. Six conduction edges by internal photoemission were from 0.4 eV too low to 1.4 eV too high. These figures are from before hydrogen was tethered to the anions in the melt. The channel's gap, which the barrier for electrons subtracts, is unchecked, as are the density, the permittivity and the bonds.", "properties": {}}, "caveats": ["The barriers rest on the dipoles of the film's faces, which the potential and the assumed amount of hydrogen set, and the standard errors leave that out. The potential feels no long-range field, and nothing keeps a film unpolarised. So a stack's barriers are for the film's middle, between faces whose own can differ by 2 eV. An insulator that is grown on a sheet may meet it quite differently, and its screening of the sheet's gap isn't included.", "A stack has a gap if r²SCAN gives it over 0.3 eV at its one k-point. The others are averaged in, and the mean is unsound if they are the majority.", "By our own rule, a cell is partly crystallised if its cations' strongest Bragg peak is over half a perfect crystal's. Glassy ones have 0.15 to 0.4 of it, and some lie between.", "The hybrid's gaps of these glasses can miss those of real films by about 2 eV either way. Silica's is 9.9 eV against a measured 8.9 (Afanas'ev and Stesmans, 2000).", "The quick quench leaves defects in some films, such as molecules of water, or silicon with under four anions."], "this_stack": {"electron_barrier_ev": 2.923, "hole_barrier_ev": 1.893, "r2scan_gap_at_one_k_point_ev": 2.151}, "mean_of_all_stacks": {"electron_barrier_ev": 2.853, "hole_barrier_ev": 1.963, "percent_with_a_gap": 100.0}, "partly_crystallised": false, "strongest_bragg_peak_of_the_cations": 0.183, "closest_pair_across_without_hydrogen": {"atoms": "Se–O", "angstrom": 2.98}, "hydrogens_on_no_anion": 0, "oxygens_with_two_or_more_hydrogens": 1, "quench_ps": 14.7, "structure_from_learned_potential": {"lattice_angstrom": [[11.424, 0.0, 0.0], [-5.712, 9.894, 0.0], [0.0, 0.0, 24.076]], "sites_fractional": [["W", 0.17, 0.6826, 0.0672], ["Se", 0.8381, 0.3501, 0.9967], ["Se", 0.8377, 0.3478, 0.1342], ["W", 0.3381, 0.0168, 0.0661], ["Se", 0.0061, 0.6825, 0.9974], ["Se", 0.0034, 0.6817, 0.1362], ["W", 0.171, 0.182, 0.0648], ["Se", 0.8395, 0.848, 0.9955], ["Se", 0.836, 0.8479, 0.1335], ["W", 0.3383, 0.5129, 0.0645], ["Se", 0.005, 0.1822, 0.9954], ["Se", 0.0037, 0.1807, 0.134], ["W", 0.5055, 0.8491, 0.0654], ["Se", 0.1705, 0.5169, 0.9982], ["Se", 0.1724, 0.5131, 0.1331], ["W", 0.5037, 0.3476, 0.0646], ["Se", 0.1712, 0.0143, 0.9967], ["Se", 0.1709, 0.0164, 0.1347], ["W", 0.6714, 0.6813, 0.0638], ["Se", 0.3374, 0.3472, 0.9951], ["Se", 0.3377, 0.3477, 0.1341], ["W", 0.8381, 0.0152, 0.0642], ["Se", 0.5036, 0.682, 0.9955], ["Se", 0.5039, 0.6799, 0.1323], ["W", 0.6709, 0.1813, 0.065], ["Se", 0.3368, 0.848, 0.9982], ["Se", 0.3393, 0.8503, 0.1351], ["W", 0.8389, 0.5164, 0.0659], ["Se", 0.5039, 0.1805, 0.9961], ["Se", 0.5057, 0.183, 0.1344], ["W", 0.0047, 0.848, 0.0659], ["Se", 0.6725, 0.5141, 0.9955], ["Se", 0.6697, 0.5151, 0.1338], ["W", 0.0032, 0.3465, 0.0652], ["Se", 0.6705, 0.0147, 0.9954], ["Se", 0.6727, 0.0151, 0.1339], ["Be", 0.906, 0.3828, 0.433], ["Y", 0.9576, 0.4472, 0.8388], ["O", 0.5782, 0.009, 0.568], ["O", 0.0847, 0.9431, 0.7357], ["Y", 0.9351, 0.0576, 0.5847], ["O", 0.696, 0.6387, 0.5716], ["Be", 0.3717, 0.7418, 0.479], ["O", 0.3058, 0.36, 0.5069], ["O", 0.1417, 0.8037, 0.304], ["O", 0.4597, 0.8497, 0.8543], ["Be", 0.8378, 0.378, 0.5172], ["O", 0.5513, 0.3588, 0.4965], ["O", 0.3374, 0.6711, 0.2366], ["O", 0.782, 0.2324, 0.3072], ["Y", 0.3943, 0.6273, 0.8517], ["O", 0.2667, 0.0766, 0.4328], ["Y", 0.0701, 0.7838, 0.8107], ["Y", 0.8079, 0.75, 0.3976], ["Be", 0.6096, 0.3854, 0.5551], ["O", 0.3043, 0.202, 0.7003], ["O", 0.8687, 0.758, 0.802], ["Y", 0.2983, 0.3297, 0.6124], ["Be", 0.6223, 0.9066, 0.3512], ["Y", 0.3839, 0.31, 0.4317], ["Y", 0.5233, 0.5671, 0.5138], ["O", 0.5987, 0.2404, 0.6735], ["O", 0.022, 0.0938, 0.4999], ["Be", 0.8991, 0.0295, 0.3256], ["O", 0.0352, 0.8074, 0.4261], ["Be", 0.3629, 0.5413, 0.7173], ["O", 0.7139, 0.8813, 0.5776], ["O", 0.5091, 0.7634, 0.4983], ["O", 0.6021, 0.0231, 0.3815], ["O", 0.0597, 0.5038, 0.2521], ["O", 0.2619, 0.0297, 0.559], ["O", 0.9928, 0.1858, 0.335], ["Be", 0.1993, 0.0236, 0.6156], ["Y", 0.4256, 0.0138, 0.4289], ["Y", 0.4249, 0.6242, 0.3777], ["Be", 0.8812, 0.2259, 0.3503], ["O", 0.7507, 0.8191, 0.6917], ["O", 0.2295, 0.4772, 0.6716], ["O", 0.722, 0.5131, 0.6706], ["Y", 0.0918, 0.3014, 0.4883], ["Be", 0.7291, 0.4428, 0.3979], ["Y", 0.0981, 0.6653, 0.466], ["O", 0.7449, 0.7762, 0.4809], ["O", 0.0669, 0.6085, 0.7722], ["O", 0.8564, 0.233, 0.4142], ["O", 0.6992, 0.9967, 0.4795], ["Y", 0.4157, 0.0844, 0.7226], ["O", 0.4198, 0.527, 0.2972], ["O", 0.9412, 0.9274, 0.3448], ["O", 0.016, 0.5022, 0.397], ["Y", 0.6647, 0.0209, 0.8423], ["Be", 0.6728, 0.1039, 0.5163], ["O", 0.7482, 0.4325, 0.8003], ["O", 0.3037, 0.8857, 0.776], ["Be", 0.7753, 0.7917, 0.5471], ["O", 0.0481, 0.1462, 0.7345], ["Y", 0.1005, 0.9602, 0.499], ["O", 0.3313, 0.6026, 0.7693], ["O", 0.8373, 0.1271, 0.649], ["O", 0.2708, 0.2615, 0.3388], ["O", 0.1173, 0.0917, 0.6324], ["Y", 0.1532, 0.9713, 0.3541], ["O", 0.0041, 0.7078, 0.6769], ["Y", 0.2864, 0.7308, 0.7155], ["O", 0.2399, 0.8806, 0.8745], ["Be", 0.6169, 0.2962, 0.7905], ["Y", 0.5691, 0.2026, 0.3131], ["Y", 0.3527, 0.9048, 0.588], ["Y", 0.3663, 0.8648, 0.2792], ["Y", 0.0027, 0.5971, 0.3208], ["O", 0.9427, 0.6137, 0.8727], ["O", 0.5633, 0.0447, 0.2586], ["Be", 0.7063, 0.0854, 0.2818], ["Be", 0.16, 0.512, 0.39], ["O", 0.5843, 0.3091, 0.3937], ["Y", 0.8791, 0.5081, 0.7197], ["Y", 0.0977, 0.5105, 0.5892], ["Be", 0.6189, 0.9046, 0.5374], ["O", 0.0029, 0.4455, 0.5002], ["Y", 0.7388, 0.5892, 0.8495], ["O", 0.7516, 0.9835, 0.3027], ["Be", 0.6627, 0.8473, 0.4576], ["O", 0.8088, 0.2298, 0.5341], ["O", 0.418, 0.5516, 0.5929], ["O", 0.2135, 0.5916, 0.3331], ["O", 0.1785, 0.383, 0.4001], ["Be", 0.6279, 0.3014, 0.4602], ["O", 0.1642, 0.477, 0.8698], ["Be", 0.4069, 0.3233, 0.7363], ["Be", 0.604, 0.3704, 0.6542], ["O", 0.9345, 0.8559, 0.5637], ["O", 0.2815, 0.6942, 0.6139], ["Be", 0.3481, 0.8785, 0.8356], ["Be", 0.3861, 0.3777, 0.302], ["Y", 0.883, 0.9377, 0.7591], ["Be", 0.361, 0.6188, 0.6313], ["O", 0.8862, 0.3162, 0.7538], ["Y", 0.8871, 0.6493, 0.5979], ["O", 0.3741, 0.0261, 0.3388], ["Y", 0.6048, 0.6181, 0.657], ["O", 0.3207, 0.8436, 0.4887], ["O", 0.8321, 0.2264, 0.8752], ["O", 0.0637, 0.6797, 0.5513], ["O", 0.4632, 0.698, 0.6803], ["Be", 0.096, 0.8574, 0.689], ["O", 0.6229, 0.1616, 0.7889], ["Be", 0.7083, 0.1038, 0.4296], ["O", 0.4558, 0.9346, 0.6769], ["O", 0.4417, 0.4624, 0.7126], ["Be", 0.1433, 0.1004, 0.7059], ["O", 0.5146, 0.5287, 0.4221], ["O", 0.2313, 0.9371, 0.6562], ["O", 0.8065, 0.5655, 0.3606], ["Y", 0.021, 0.2941, 0.6944], ["Be", 0.1435, 0.275, 0.354], ["Be", 0.214, 0.5717, 0.27], ["O", 0.4871, 0.3341, 0.2742], ["O", 0.9367, 0.4242, 0.6476], ["O", 0.6253, 0.7607, 0.249], ["O", 0.4868, 0.7938, 0.3191], ["Be", 0.4605, 0.6729, 0.2689], ["O", 0.7615, 0.4195, 0.5635], ["O", 0.6056, 0.1549, 0.4714], ["Y", 0.7457, 0.2397, 0.6167], ["O", 0.8162, 0.958, 0.8496], ["O", 0.5584, 0.5999, 0.8643], ["O", 0.0909, 0.3076, 0.5841], ["O", 0.7342, 0.0326, 0.7554], ["Y", 0.6435, 0.9243, 0.6684], ["O", 0.6479, 0.8137, 0.3934], ["O", 0.2712, 0.6257, 0.4409], ["O", 0.5158, 0.3702, 0.6051], ["Be", 0.7525, 0.1793, 0.7576], ["O", 0.7896, 0.4126, 0.4531], ["O", 0.4803, 0.2772, 0.7758], ["H", 0.0245, 0.4693, 0.2159], ["H", 0.6847, 0.8527, 0.2681], ["H", 0.5439, 0.4034, 0.2481], ["H", 0.678, 0.7364, 0.2257], ["H", 0.8209, 0.898, 0.8763], ["H", 0.2398, 0.8631, 0.9135], ["H", 0.8909, 0.2031, 0.8951], ["H", 0.1501, 0.4296, 0.9044]]}, "structure_after_r2scan": {"lattice_angstrom": [[11.424, 0.0, 0.0], [-5.712, 9.894, 0.0], [0.0, 0.0, 24.076]], "sites_fractional": [["W", 0.19, 0.7193, 0.0636], ["Se", 0.8567, 0.3868, 0.992], ["Se", 0.8574, 0.3852, 0.1307], ["W", 0.3577, 0.0537, 0.0633], ["Se", 0.025, 0.7201, 0.9933], ["Se", 0.0229, 0.7185, 0.1328], ["W", 0.1909, 0.2191, 0.0618], ["Se", 0.8588, 0.8852, 0.9924], ["Se", 0.8558, 0.8855, 0.1311], ["W", 0.3571, 0.5519, 0.061], ["Se", 0.0245, 0.2187, 0.9919], ["Se", 0.0235, 0.2194, 0.1306], ["W", 0.5245, 0.8849, 0.0633], ["Se", 0.191, 0.5562, 0.9926], ["Se", 0.1908, 0.5502, 0.1303], ["W", 0.5237, 0.3852, 0.0613], ["Se", 0.1911, 0.0515, 0.9932], ["Se", 0.1903, 0.0537, 0.1323], ["W", 0.6899, 0.719, 0.061], ["Se", 0.357, 0.3849, 0.9916], ["Se", 0.3575, 0.3862, 0.131], ["W", 0.857, 0.052, 0.0613], ["Se", 0.5236, 0.7203, 0.9918], ["Se", 0.522, 0.7157, 0.1304], ["W", 0.6904, 0.2185, 0.0616], ["Se", 0.3586, 0.8866, 0.9953], ["Se", 0.3577, 0.8862, 0.133], ["W", 0.8585, 0.5533, 0.062], ["Se", 0.523, 0.2175, 0.9924], ["Se", 0.5258, 0.2209, 0.1317], ["W", 0.0244, 0.8856, 0.0629], ["Se", 0.6919, 0.5524, 0.9921], ["Se", 0.69, 0.5526, 0.1307], ["W", 0.0237, 0.3858, 0.0607], ["Se", 0.6883, 0.0499, 0.9926], ["Se", 0.6925, 0.0531, 0.1316], ["Be", 0.9041, 0.3775, 0.4329], ["Y", 0.9459, 0.4347, 0.8411], ["O", 0.5769, 0.0037, 0.5684], ["O", 0.0756, 0.9307, 0.7368], ["Y", 0.927, 0.0463, 0.5855], ["O", 0.6888, 0.6269, 0.5725], ["Be", 0.3661, 0.7371, 0.4809], ["O", 0.2987, 0.3448, 0.5068], ["O", 0.1401, 0.7967, 0.3056], ["O", 0.448, 0.8389, 0.8583], ["Be", 0.8368, 0.3698, 0.5183], ["O", 0.5497, 0.354, 0.4973], ["O", 0.3368, 0.6672, 0.2367], ["O", 0.7814, 0.2275, 0.3075], ["Y", 0.3838, 0.6161, 0.8549], ["O", 0.2653, 0.0685, 0.4344], ["Y", 0.0579, 0.7711, 0.811], ["Y", 0.8079, 0.7443, 0.3989], ["Be", 0.6104, 0.3816, 0.5557], ["O", 0.2991, 0.1867, 0.7002], ["O", 0.8581, 0.7495, 0.8046], ["Y", 0.2919, 0.3003, 0.6006], ["Be", 0.622, 0.9011, 0.3514], ["Y", 0.3817, 0.3021, 0.4316], ["Y", 0.5171, 0.5609, 0.5145], ["O", 0.5995, 0.232, 0.6765], ["O", 0.0209, 0.0857, 0.5015], ["Be", 0.8981, 0.0234, 0.3259], ["O", 0.0316, 0.8015, 0.4278], ["Be", 0.357, 0.5366, 0.7198], ["O", 0.707, 0.87, 0.5782], ["O", 0.5041, 0.7576, 0.4991], ["O", 0.6017, 0.0183, 0.3814], ["O", 0.0599, 0.4963, 0.2525], ["O", 0.2624, 0.0379, 0.5634], ["O", 0.9917, 0.18, 0.335], ["Be", 0.1928, 0.0149, 0.6198], ["Y", 0.4252, 0.008, 0.4297], ["Y", 0.4224, 0.62, 0.3788], ["Be", 0.8811, 0.2208, 0.3505], ["O", 0.7426, 0.8045, 0.6928], ["O", 0.2184, 0.4877, 0.6759], ["O", 0.7169, 0.5035, 0.6718], ["Y", 0.0816, 0.2913, 0.4883], ["Be", 0.7265, 0.4365, 0.398], ["Y", 0.0925, 0.6582, 0.4673], ["O", 0.7392, 0.7665, 0.4819], ["O", 0.0546, 0.5942, 0.7757], ["O", 0.8563, 0.2274, 0.4146], ["O", 0.6968, 0.9895, 0.4797], ["Y", 0.4095, 0.0726, 0.7246], ["O", 0.4204, 0.5236, 0.2977], ["O", 0.9396, 0.9211, 0.3455], ["O", 0.0138, 0.4975, 0.3973], ["Y", 0.6522, 0.008, 0.8423], ["Be", 0.6729, 0.0975, 0.5166], ["O", 0.7416, 0.4205, 0.801], ["O", 0.2956, 0.8741, 0.7771], ["Be", 0.7695, 0.7808, 0.5481], ["O", 0.0441, 0.1377, 0.737], ["Y", 0.1005, 0.9533, 0.5016], ["O", 0.3342, 0.6059, 0.7717], ["O", 0.8334, 0.116, 0.6499], ["O", 0.2704, 0.2588, 0.3398], ["O", 0.1061, 0.0791, 0.6348], ["Y", 0.1511, 0.9635, 0.3559], ["O", 0.0006, 0.6945, 0.6794], ["Y", 0.2783, 0.72, 0.7145], ["O", 0.2248, 0.8643, 0.8753], ["Be", 0.6093, 0.2847, 0.7912], ["Y", 0.5671, 0.1953, 0.314], ["Y", 0.3512, 0.9009, 0.5895], ["Y", 0.3647, 0.8594, 0.2798], ["Y", 0.0004, 0.59, 0.3208], ["O", 0.9281, 0.6006, 0.8755], ["O", 0.5621, 0.0389, 0.2588], ["Be", 0.7052, 0.0799, 0.2824], ["Be", 0.1579, 0.5072, 0.3908], ["O", 0.5815, 0.3025, 0.3946], ["Y", 0.8717, 0.4913, 0.7206], ["Y", 0.0955, 0.5036, 0.5909], ["Be", 0.6141, 0.8963, 0.538], ["O", 0.0002, 0.439, 0.5008], ["Y", 0.7271, 0.5766, 0.8495], ["O", 0.7504, 0.9776, 0.3033], ["Be", 0.6602, 0.8403, 0.4579], ["O", 0.8111, 0.2214, 0.5346], ["O", 0.4043, 0.5288, 0.5946], ["O", 0.2142, 0.5868, 0.3338], ["O", 0.1742, 0.3773, 0.4013], ["Be", 0.6264, 0.2962, 0.4611], ["O", 0.1523, 0.4563, 0.8699], ["Be", 0.3973, 0.3109, 0.7368], ["Be", 0.6011, 0.3592, 0.6557], ["O", 0.9288, 0.8461, 0.5646], ["O", 0.2848, 0.6896, 0.6092], ["Be", 0.336, 0.865, 0.8372], ["Be", 0.386, 0.3739, 0.3029], ["Y", 0.8751, 0.9283, 0.76], ["Be", 0.3524, 0.6053, 0.6319], ["O", 0.8801, 0.3024, 0.7544], ["Y", 0.8819, 0.6409, 0.6001], ["O", 0.3726, 0.0199, 0.34], ["Y", 0.5924, 0.6013, 0.6582], ["O", 0.315, 0.8397, 0.4901], ["O", 0.8203, 0.2134, 0.8765], ["O", 0.0572, 0.6719, 0.5525], ["O", 0.4581, 0.6879, 0.6797], ["Be", 0.0885, 0.845, 0.6906], ["O", 0.6147, 0.1497, 0.7894], ["Be", 0.7073, 0.0977, 0.4297], ["O", 0.4495, 0.9249, 0.6769], ["O", 0.43, 0.4521, 0.7167], ["Be", 0.1368, 0.0901, 0.7076], ["O", 0.5078, 0.5213, 0.4237], ["O", 0.2225, 0.9226, 0.6573], ["O", 0.8048, 0.5594, 0.3606], ["Y", 0.02, 0.2858, 0.695], ["Be", 0.1421, 0.2711, 0.3545], ["Be", 0.2143, 0.5662, 0.2706], ["O", 0.4857, 0.3285, 0.2754], ["O", 0.9307, 0.4109, 0.6479], ["O", 0.6244, 0.7559, 0.2474], ["O", 0.4863, 0.7888, 0.3194], ["Be", 0.4601, 0.6695, 0.2696], ["O", 0.7602, 0.4108, 0.564], ["O", 0.6058, 0.15, 0.472], ["Y", 0.7414, 0.2279, 0.6172], ["O", 0.8066, 0.9493, 0.8507], ["O", 0.5519, 0.5948, 0.8699], ["O", 0.09, 0.3004, 0.5846], ["O", 0.7238, 0.0191, 0.7551], ["Y", 0.6368, 0.9112, 0.6693], ["O", 0.6468, 0.8076, 0.3938], ["O", 0.2681, 0.6222, 0.4415], ["O", 0.5139, 0.3572, 0.606], ["Be", 0.7447, 0.167, 0.7578], ["O", 0.7881, 0.4069, 0.4533], ["O", 0.4727, 0.2674, 0.7773], ["H", 0.0234, 0.4521, 0.2178], ["H", 0.684, 0.8458, 0.268], ["H", 0.5428, 0.3972, 0.2492], ["H", 0.6768, 0.7162, 0.2351], ["H", 0.7997, 0.8757, 0.8725], ["H", 0.2197, 0.8398, 0.9137], ["H", 0.8818, 0.1871, 0.8919], ["H", 0.1393, 0.3751, 0.8881]]}, "definitions": "The barrier for holes is the channel's valence edge less the insulator's, and that for electrons is the insulator's conduction edge less the channel's. By our own rule, the glass's valence edge passes over one filled level for every 20 anions, which in oxides usually puts it 0.2 to 0.7 eV under the highest, and with nitrogen can put it further. Its conduction edge passes over up to as many empty levels that are spread over fewer than ten atoms.", "run_times": ["r²SCAN and HSE06 on the channel in our DFT code, 2 runs (3 to 12 atoms): 24 to 45 s each on 16 vCPUs (AMD EPYC, Intel Xeon).", "melt, quench and vibrations of the glass with PET-MAD, 6 runs (117 atoms): 1,626 to 2,444 s each on 4 vCPUs (AMD EPYC).", "r²SCAN relaxation of the glass in our DFT code, 6 runs (117 atoms): 111 to 686 s each on 16 vCPUs (AMD EPYC, Intel Xeon).", "levels of the glass in our DFT code, once with HSE06 and twice with dielectric-dependent PBE0, 6 runs (117 atoms): 167 to 436 s each on 16 vCPUs (AMD EPYC, Intel Xeon).", "melt and quench of the film with PET-MAD, 16 runs (147 atoms): 973 to 2,232 s each on 4 vCPUs (AMD EPYC, Intel Xeon).", "relaxation of the sheet on the film with PET-MAD and D3, 16 runs (183 atoms): 476 to 751 s each on 4 vCPUs (AMD EPYC).", "r²SCAN+rVV10 relaxation of the stack in our DFT code, 16 runs (183 atoms): 81 to 248 s each on 16 vCPUs (AMD EPYC, Intel Xeon)."]}